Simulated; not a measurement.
{"material": "Pm-3m TiRe(100) on R-3c Zr₃O(11-23)", "family": "joints between two conductors", "design": {"substrate": "Zr3O", "film": "TiRe", "fit": 1}, "method": "One abrupt interface between two stoichiometric slabs in vacuum, at 0 K, with the film strained to the substrate. Indices are on the axes of each space group's standard setting. Each crystal was relaxed beforehand in r²SCAN+rVV10 in VASP. The learned potential PET-MAD ranked its faces and endings, and with D3 chose the arrangement, and but for magnetic metals and some other magnets set the film's thinning and inner displacements and each slab's far face, which DFT holds as they are. r²SCAN+rVV10 in our DFT code (PAW, 480 eV, dipole correction) relaxed up to 6 Å on each side of the interface, and the same atoms of each slab alone, for up to three pairs of endings. The values are those of the pair with the highest work of separation less the cost of its two cuts, which is the potential's less what the bare slabs gain in DFT.", "check_against_measurements": {"summary": "The works were compared with published values for 30 pairs. The 6 pairs of solid elements, whose values rest on estimated surface energies, were 0.27 J/m² off (root mean square), but the 24 of a metal on a carbide, nitride or boride, mostly measured as liquid drops and then raised by 28% (the median by which the solid metals' calculated surface energies exceed their liquids' measured surface tensions), were 1.3 J/m² too high on average, and their differences hardly beat predicting none (1.15 against 1.26 J/m²). The work functions of 41 faces, nearly all of elements, were 0.31 eV off, and 0.11 eV too low on average. Works between other compounds, and the distance, are unchecked. About a fifth of the library was added after this comparison: most of its magnets, ordered alloys and semimetals, every crystal of over 24 atoms, and those with Pr, Nd or a noble gas.", "properties": {"work of separation": {"bar": "missed, with an error in a change of 1.18 J/m², against a bar of 0.45 and 1.44 for predicting no change", "least_change_taken_as_resolved": "1.45 J/m²"}, "contact potential": {"bar": "missed, with an error in a change of 0.41 eV, against a bar of 0.30 and 0.82 for predicting no change", "least_change_taken_as_resolved": "0.45 eV"}}}, "warnings": ["Nothing tests how far the two crystals would react in time, or whether this interface could be grown. Other faces, endings or oxygen contents can give very different values."], "substrate": {"formula": "Zr3O", "space_group": "R-3c", "lattice_lengths_A": [5.644, 5.644, 15.541], "face": "(11-23)", "cells_in_the_ending": 1, "outer_planes_before_relaxing": "Zr₃O, Zr₃ at 0.4 Å, O at 1.5 Å, Zr₃O at 2.5 Å", "on_the_relaxed_bare_face": "each element's outermost atom lies at a depth of 0.0 Å for Zr and 0.0 Å for O", "bare_work_function_eV": 3.88}, "film": {"formula": "TiRe", "space_group": "Pm-3m", "lattice_lengths_A": [3.097, 3.097, 3.097], "face": "(100)", "cells_in_the_ending": 1, "outer_planes_before_relaxing": "Re, Ti at 1.5 Å", "on_the_relaxed_bare_face": "each element's outermost atom lies at a depth of 0.0 Å for Re and 1.5 Å for Ti", "note": "The lattice lengths are the unstrained crystal's, and the bare levels the strained film's.", "bare_work_function_eV": 4.6}, "fit": "6 cells of TiRe(100) on 1 of Zr₃O(11-23), with [001] along [01-1-1], in 57.7 Å² and 88 atoms; the film is strained by +2.9% and −2.6% in the plane and +0.2% along its normal", "values": {"work_of_separation_J_per_m2": 5.43, "shortest_distance_across_A": 2.21, "contact_potential_eV": 0.72}, "standard_errors": {}, "definitions": {"work_of_separation_J_per_m2": "The energy to part the interface into two relaxed slabs, with the film still strained.", "shortest_distance_across_A": "The shortest distance between an atom of the substrate and one of the film.", "contact_potential_eV": "The film's work function less the substrate's, on the bare faces that join."}, "search": ["the learned potential PET-MAD, with D3's dispersion, relaxed 32 placings of 4 pairs of endings, and has a work of separation of 5.98 J/m² for this one", "Zr₃O ends, before relaxing and in one cell of its face, in Zr₃O, Zr₃ at 0.4 Å, O at 1.5 Å, Zr₃O at 2.5 Å", "TiRe ends, before relaxing and in one cell of its face, in Re, Ti at 1.5 Å"], "other_endings": ["in the same DFT with Zr₃O ending in O, Zr₃O at 1.1 Å, Zr₃ at 1.4 Å, O at 2.5 Å, which ranks 0.42 J/m² behind: contact potential +0.88 eV and work of separation 5.00 J/m², with a bare work function of 3.72 eV for Zr₃O and Re–O nearest across (its joined cell's furthest atom, of O, moved 1.54 Å; less sure, for a rearranged joined cell and a rearranged bare slab)"], "bonding": "shortest distance across 2.21 Å (Re–O, the film's atom first); contacts within 1.17 times their covalent radii and 0.7 Å of both atoms' shortest: Re–O 1.7 per nm² at 2.21 Å, Re–Zr 36.4 per nm² at 2.57–3.19 Å, Ti–Zr 3.5 per nm² at 3.25–3.33 Å", "structure": {"cell_A": [[6.12, 0.0, 0.0], [2.602, 9.422, 0.0], [0.0, 0.0, 38.4]], "symbols": "O Zr Zr Zr O Zr Zr Zr O Zr Zr Zr O Zr Zr Zr O Zr Zr Zr O Zr Zr Zr O Zr Zr Zr O Zr Zr Zr O Zr Zr Zr O Zr Zr Zr Ti Re Ti Re Ti Re Ti Re Ti Re Ti Re Ti Re Ti Re Ti Re Ti Re Ti Re Ti Re Ti Re Ti Re Ti Re Ti Re Ti Re Ti Re Ti Re Ti Re Ti Re Ti Re Ti Re Ti Re", "substrate_atoms": 40, "positions_from_the_learned_potential_A": [[4.77, 5.48, 7.41], [1.95, 2.92, 8.37], [2.96, 6.12, 8.22], [3.64, 9.19, 8.37], [7.89, 8.03, 8.26], [5.97, 6.82, 8.49], [5.02, 3.78, 8.6], [4.13, 0.51, 8.69], [2.18, 1.11, 9.67], [8.02, 7.9, 10.67], [6.35, 1.7, 10.66], [7.13, 4.82, 10.68], [5.2, 3.65, 10.88], [3.29, 2.47, 11.06], [4.99, 8.78, 11.1], [4.08, 5.59, 11.11], [2.14, 6.17, 12.11], [5.43, 3.53, 13.13], [6.32, 6.74, 13.13], [4.55, 0.43, 13.19], [5.2, 8.7, 13.36], [3.26, 7.55, 13.52], [2.37, 4.46, 13.58], [1.49, 1.24, 13.58], [5.62, 1.8, 14.61], [5.49, 8.67, 15.61], [3.68, 2.43, 15.68], [4.39, 5.58, 15.72], [2.49, 4.33, 15.85], [6.72, 3.15, 15.98], [5.97, 0.01, 16.01], [7.44, 6.2, 15.88], [5.69, 6.96, 16.94], [2.17, 4.51, 18.39], [4.21, 7.58, 18.42], [1.77, 1.31, 18.46], [2.73, 9.18, 18.16], [7.26, 7.63, 18.48], [5.21, 4.56, 18.53], [4.79, 1.44, 18.55], [4.72, 4.5, 30.99], [6.17, 6.07, 29.62], [4.72, 4.5, 27.98], [6.17, 6.07, 26.46], [4.73, 4.5, 24.91], [6.17, 6.06, 23.38], [4.78, 4.48, 21.81], [6.22, 6.06, 20.37], [1.66, 4.5, 30.99], [3.11, 6.07, 29.62], [1.66, 4.5, 27.98], [3.11, 6.07, 26.46], [1.67, 4.5, 24.91], [3.11, 6.07, 23.37], [1.73, 4.47, 21.8], [3.13, 6.07, 20.29], [7.63, 7.64, 30.99], [2.96, 9.21, 29.62], [7.63, 7.64, 27.98], [2.96, 9.21, 26.46], [7.62, 7.64, 24.91], [2.94, 9.22, 23.35], [7.57, 7.66, 21.82], [2.86, 9.23, 20.34], [4.57, 7.64, 30.99], [6.02, 9.21, 29.62], [4.57, 7.64, 27.98], [6.02, 9.21, 26.46], [4.55, 7.64, 24.91], [5.99, 9.22, 23.37], [4.51, 7.65, 21.82], [5.92, 9.19, 20.22], [4.87, 1.36, 30.99], [6.32, 2.93, 29.62], [4.87, 1.36, 27.98], [6.32, 2.93, 26.46], [4.87, 1.36, 24.9], [6.34, 2.92, 23.36], [4.84, 1.37, 21.79], [6.42, 2.92, 20.22], [1.81, 1.36, 30.99], [3.26, 2.93, 29.62], [1.81, 1.36, 27.98], [3.26, 2.93, 26.46], [1.8, 1.36, 24.91], [3.27, 2.92, 23.36], [1.8, 1.35, 21.79], [3.31, 2.96, 20.25]], "relaxed_positions_A": [[4.77, 5.48, 7.41], [1.95, 2.92, 8.37], [2.96, 6.12, 8.22], [3.64, 9.19, 8.37], [7.89, 8.03, 8.26], [5.97, 6.82, 8.49], [5.02, 3.78, 8.6], [4.13, 0.51, 8.69], [2.18, 1.11, 9.67], [8.02, 7.9, 10.67], [6.35, 1.7, 10.66], [7.13, 4.82, 10.68], [5.2, 3.65, 10.88], [3.29, 2.47, 11.06], [4.99, 8.78, 11.1], [4.08, 5.59, 11.11], [2.14, 6.17, 12.11], [5.43, 3.53, 13.13], [6.32, 6.74, 13.13], [4.55, 0.43, 13.19], [5.2, 8.7, 13.36], [3.26, 7.55, 13.52], [2.37, 4.46, 13.58], [1.49, 1.24, 13.58], [5.63, 1.8, 14.61], [5.51, 8.66, 15.63], [3.7, 2.42, 15.65], [4.4, 5.57, 15.73], [2.52, 4.34, 15.89], [6.75, 3.13, 15.99], [5.94, 0.02, 16.01], [7.44, 6.19, 15.9], [5.68, 6.91, 16.99], [2.22, 4.52, 18.36], [4.17, 7.54, 18.41], [1.76, 1.3, 18.48], [2.71, 9.16, 18.16], [7.21, 7.64, 18.48], [5.27, 4.55, 18.49], [4.8, 1.45, 18.57], [4.72, 4.5, 31.02], [6.17, 6.07, 29.65], [4.72, 4.5, 28.01], [6.17, 6.07, 26.49], [4.72, 4.5, 24.94], [6.17, 6.05, 23.41], [4.77, 4.46, 21.84], [6.2, 6.05, 20.37], [1.66, 4.5, 31.02], [3.11, 6.07, 29.65], [1.66, 4.5, 28.01], [3.11, 6.07, 26.49], [1.67, 4.49, 24.94], [3.11, 6.05, 23.39], [1.73, 4.46, 21.83], [3.15, 6.06, 20.3], [7.62, 7.64, 31.02], [2.95, 9.21, 29.65], [7.62, 7.64, 28.01], [2.95, 9.21, 26.49], [7.61, 7.64, 24.94], [2.93, 9.21, 23.38], [7.58, 7.64, 21.84], [2.89, 9.21, 20.36], [4.56, 7.64, 31.02], [6.01, 9.21, 29.65], [4.56, 7.64, 28.01], [6.01, 9.21, 26.49], [4.55, 7.64, 24.94], [5.99, 9.2, 23.39], [4.52, 7.65, 21.84], [5.93, 9.17, 20.26], [4.87, 1.36, 31.02], [6.32, 2.92, 29.65], [4.87, 1.36, 28.01], [6.32, 2.93, 26.49], [4.86, 1.35, 24.93], [6.34, 2.91, 23.38], [4.84, 1.36, 21.82], [6.42, 2.93, 20.24], [1.81, 1.36, 31.02], [3.26, 2.92, 29.65], [1.81, 1.36, 28.01], [3.26, 2.93, 26.49], [1.8, 1.35, 24.93], [3.27, 2.92, 23.39], [1.8, 1.35, 21.81], [3.3, 2.96, 20.25]], "largest_force_eV_per_A": 0.038}, "run_times": ["structure search with the learned potential PET-MAD and D3 (88 atoms): 192 s on 16 vCPUs (AMD EPYC).", "r²SCAN+rVV10 relaxation of a slab in our DFT code, 5 runs (40 to 88 atoms): 72 to 381 s each on 16 vCPUs (AMD EPYC, Intel Xeon).", "r²SCAN+rVV10 single point of a slab in our DFT code, 5 runs (40 to 88 atoms): 46 to 258 s each on 16 vCPUs (AMD EPYC, Intel Xeon)."]}